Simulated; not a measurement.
{"formula": "Sr3Pd3Ga8", "space_group": "C2/m", "property": "plasma frequency and Fermi velocity", "method": {"name": "r²SCAN", "program": "The DFT code and BoltzTraP2 26.3.1", "known_error": "In our tests on 28 metals, its plasma frequencies missed the measured ones by 13% in the median and were mostly too high, most of all in the magnets Fe and FeSn, at 1.7 and 2.6 times the measured."}, "notes": ["BoltzTraP2 interpolated the bands from 1566 irreducible k-points. The sums over the Fermi surface are at 300 K, without spin–orbit coupling. The plasma frequency is Drude's, unscreened. All electrons are taken to have one mean free path λ, which isn't calculated. Correlations that make electrons heavier are left out."], "values": {"plasma_frequency_eV": 3.24, "rms_fermi_velocity_1e5_m_per_s": 4.96, "resistivity_times_mean_free_path_1e-16_ohm_m2": 25.4, "lowest_plasma_frequency_eV": 2.23, "highest_plasma_frequency_eV": 4.24, "resistivity_times_mean_free_path_along_best_axis_1e-16_ohm_m2": 14.9, "resistivity_times_mean_free_path_along_worst_axis_1e-16_ohm_m2": 49.0}, "structure": {"cell": {"a": 16.056, "b": 4.476, "c": 9.231, "beta": 123.2}, "sites": [["Sr", "2a", 0, 0, 0], ["Sr", "4i", 0.2923, 0, 0.3045], ["Pd", "2c", 0, 0, 0.5], ["Pd", "4i", 0.3373, 0, 0.9972], ["Ga", "4i", 0.1357, 0, 0.421], ["Ga", "4i", 0.1413, 0, 0.8483], ["Ga", "4i", 0.3454, 0, 0.7182], ["Ga", "4i", 0.4946, 0, 0.3157]], "relaxed_in": "r²SCAN", "starting_structure": "a calculated one from the Alexandria database"}, "ground_state": {"method": "r²SCAN", "program": "dft", "energy_above_hull_meV_per_atom": 92, "magnetic_order": "none"}, "notes_on_the_results": {"notes": ["The plasma frequency is 4.24 eV along b, 2.91 at 26° from the normal to the ab plane and 2.23 at 6° from [10−1], with a root mean square of 3.24. On their own k-mesh, these sums have 0.32 states per eV and atom at the Fermi level.", "The resistivity times λ is 14.9 × 10⁻¹⁶ Ω m² along b, 32.8 at 24° from the normal to the ab plane and 49.0 at 4° from [10−1], with a harmonic mean of 25.4."]}, "run_times": {"this_property": ["r²SCAN single point with band energies, 8 runs (14 atoms, 189 k-points): from 15 s (bands at 214 k-points) to 2.3 min (bands at 783 k-points) on 16 vCPUs, summing to 7.9 min.", "BoltzTraP2, band interpolation and Boltzmann transport, 4 runs (14 atoms): from 3 s (6 bands, 85 irreducible k-points) to 11 s (7 bands, 1,566 irreducible k-points) on 4 vCPUs (Intel Xeon), summing to 24 s.", "Together these used 2.1 vCPU-hours."]}}